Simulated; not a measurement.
{"formula": "Sr3Cr2O8", "space_group": "P1", "property": "electric field gradients and quadrupole couplings", "method": {"name": "r²SCAN+U (U = 1 eV on Cr)", "program": "dft", "known_error": "In our tests on 74 crystals, none a known magnet or with a U, 83 quadrupole couplings lay typically 10% from the measured ones, but small ones can be far off, and in four salts with nearly degenerate d orbitals Fe's Mössbauer splittings were mostly 1.6 to 3 times too large."}, "notes": ["The gradients are for atoms at rest. Vzz is the tensor's principal value of largest size. A coupling is the size of eQVzz/h, for the isotope's tabulated quadrupole moment Q (Stone, IAEA, INDC(NDS)-0833, 2021). A site's number counts its element's sites in the structure's order.", "The gradients are those of the magnetic state, whose order, uneven filling of the orbitals or slight distortion can give a site a gradient or an asymmetry that the structure's symmetry forbids. Where it makes a site's atoms differ, the largest is given. An NQR line leaves out the hyperfine field of that order, which would split it.", "The remaining notes are on the crystal's structure and ground state.", "r²SCAN+U can choose the wrong magnetic order, or give one to a crystal that really has none."], "caution": "The crystal's structure or ground state is in some doubt; see the notes after the results.", "structure": {"cell": {"a": 5.562, "b": 5.563, "c": 7.449, "alpha": 67.98, "beta": 68.14, "gamma": 59.99}, "sites": [["Sr", "1a", 0, 0, 0], ["Sr", "1a", 0.168, 0.2017, 0.3907], ["Sr", "1a", 0.7625, 0.7949, 0.6095], ["Cr", "1a", 0.3717, 0.4036, 0.7832], ["Cr", "1a", 0.5597, 0.5928, 0.217], ["O", "1a", 0.2244, 0.7652, 0.6968], ["O", "1a", 0.2008, 0.715, 0.3129], ["O", "1a", 0.2476, 0.3165, 0.0303], ["O", "1a", 0.2572, 0.2562, 0.6866], ["O", "1a", 0.5976, 0.6768, 0.9698], ["O", "1a", 0.693, 0.7402, 0.2971], ["O", "1a", 0.7315, 0.2824, 0.7018], ["O", "1a", 0.712, 0.2322, 0.3054]], "relaxed_in": "r²SCAN+U (U = 1 eV on Cr)", "starting_structure": "a calculated one from the Alexandria database"}, "values": {"sites": {"Sr1": {"Vzz_1e21_V_per_m2": -11.2, "asymmetry": 0.07, "isotope": "87Sr", "quadrupole_coupling_size_MHz": 82.8, "highest_NQR_line_MHz": 13.8}, "Sr2": {"Vzz_1e21_V_per_m2": -7.98, "asymmetry": 0.24, "isotope": "87Sr", "quadrupole_coupling_size_MHz": 58.8, "highest_NQR_line_MHz": 9.76}, "Sr3": {"Vzz_1e21_V_per_m2": -7.94, "asymmetry": 0.25, "isotope": "87Sr", "quadrupole_coupling_size_MHz": 58.6, "highest_NQR_line_MHz": 9.71}, "Cr1": {"Vzz_1e21_V_per_m2": 7.72, "asymmetry": 0.74, "isotope": "53Cr", "quadrupole_coupling_size_MHz": 28.0, "highest_NQR_line_MHz": 15.2}, "Cr2": {"Vzz_1e21_V_per_m2": 8.21, "asymmetry": 0.48, "isotope": "53Cr", "quadrupole_coupling_size_MHz": 29.8, "highest_NQR_line_MHz": 15.5}, "O1": {"Vzz_1e21_V_per_m2": -4.82, "asymmetry": 0.58, "Vzz_axis": "at 88° to its shortest bond (to Cr)", "isotope": "17O", "quadrupole_coupling_size_MHz": 2.98, "highest_NQR_line_MHz": 0.847}, "O2": {"Vzz_1e21_V_per_m2": 4.09, "asymmetry": 0.67, "Vzz_axis": "towards a neighbouring Cr", "isotope": "17O", "quadrupole_coupling_size_MHz": 2.53, "highest_NQR_line_MHz": 0.707}, "O3": {"Vzz_1e21_V_per_m2": -4.0, "asymmetry": 0.58, "Vzz_axis": "at 89° to its shortest bond (to Cr)", "isotope": "17O", "quadrupole_coupling_size_MHz": 2.48, "highest_NQR_line_MHz": 0.702}, "O4": {"Vzz_1e21_V_per_m2": 4.15, "asymmetry": 0.72, "Vzz_axis": "towards a neighbouring Cr", "isotope": "17O", "quadrupole_coupling_size_MHz": 2.57, "highest_NQR_line_MHz": 0.712}, "O5": {"Vzz_1e21_V_per_m2": -3.99, "asymmetry": 0.59, "Vzz_axis": "at 89° to its shortest bond (to Cr)", "isotope": "17O", "quadrupole_coupling_size_MHz": 2.47, "highest_NQR_line_MHz": 0.699}, "O6": {"Vzz_1e21_V_per_m2": -4.44, "asymmetry": 0.43, "Vzz_axis": "at 87° to its shortest bond (to Cr)", "isotope": "17O", "quadrupole_coupling_size_MHz": 2.75, "highest_NQR_line_MHz": 0.798}, "O7": {"Vzz_1e21_V_per_m2": -4.51, "asymmetry": 0.43, "Vzz_axis": "at 87° to its shortest bond (to Cr)", "isotope": "17O", "quadrupole_coupling_size_MHz": 2.79, "highest_NQR_line_MHz": 0.81}, "O8": {"Vzz_1e21_V_per_m2": -4.93, "asymmetry": 0.56, "Vzz_axis": "at 89° to its shortest bond (to Cr)", "isotope": "17O", "quadrupole_coupling_size_MHz": 3.05, "highest_NQR_line_MHz": 0.868}}}, "ground_state": {"method": "r²SCAN+U", "program": "dft", "energy_above_hull_meV_per_atom": 0, "magnetic_order": "ferromagnetic"}, "notes_on_the_results": {"notes": ["By Löwdin's projections, O1's p orbital along the axis of Vzz holds 1.71 electrons, and the two across it 1.57 each on average; O7's p orbital along the axis of Vzz holds 1.71 electrons, and the two across it 1.57 each on average; O8's p orbital along the axis of Vzz holds 1.71 electrons, and the two across it 1.57 each on average. These counts move charge from anions to cations, so they compare only between sites with like neighbours, and to about 0.03 electron. In our tests an imbalance of under 0.2 electron followed the gradient poorly.", "The remaining notes are on the crystal's structure and ground state.", "The electrons with a U may settle in several states, and this is the lowest that a search found in this cell.", "In our tests on oxides of tetravalent or pentavalent Cr, so narrow a gap in r²SCAN with a U was typically a quarter of HSE06's. So it may be several times too narrow, though the only one that we could set against measurement was too wide."]}, "run_times": {"this_property": ["r²SCAN+U single point with electric field gradients (13 atoms, 252 k-points, spin-polarised): 58 s on 16 vCPUs (AMD EPYC).", "r²SCAN+U single point (13 atoms, 252 k-points, spin-polarised): 74 s on 16 vCPUs (AMD EPYC).", "Together these used 35 vCPU-minutes."]}}